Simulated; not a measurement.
{"formula": "NbPdAu", "space_group": "Pnma", "property": "orbital make-up of the electronic states", "method": {"name": "r²SCAN, with Löwdin's projections of the states", "program": "our DFT code", "known_error": "In our tests on 61 crystals, our DFT code and VASP agreed within 0.05 eV on a centre and 1 point on a share nine times in ten, but another choice of orbitals often changes a share by 10 to 60% of itself, and typically moves a centre by 0.1 eV, or by 0.3 for an early metal's d and 0.7 for a metal's p."}, "notes": ["Our DFT code projects the states on free atoms' orbitals, made orthogonal by Löwdin's method, and our own script averages over energy, so counts and shares are approximate.", "A shell's centre is the mean energy of the middle 80% of its filled states, over all its element's atoms, and its marks are the means around their 10% and 90% points. Its count includes its share of the bonds, so a formally empty shell has one too.", "Energies are from the Fermi level, and states are counted down to −12 eV, or −17 for Nb 4d. A shell may have gaps between its marks, so its centre is a mean and needn't be a level. Weight in a distant band can pull a mark far out, and the centre too.", "Densities of states are of both spins, and are converged to about 5%, except beside narrow peaks and in dips. Those at the Fermi level are averaged over about 0.1 eV, so beside a steep edge they take in its tail.", "The rest of the states lies in shells that aren't named, such as most elements' outer s, or in no orbital, as between the atoms. Most metals' empty p shells aren't projected on, so their neighbours' counts and shares take in part of that weight.", "These states are calculated without spin–orbit coupling, which would split Au 5d."], "values": {"filled_shells": {"Nb 4d": {"electrons_per_atom": 4.2, "centre_eV": -2.58, "lower_mark_eV": -6.2, "upper_mark_eV": -0.4}, "Pd 4d": {"electrons_per_atom": 9.2, "centre_eV": -3.44, "lower_mark_eV": -5.7, "upper_mark_eV": -1.9}, "Au 5d": {"electrons_per_atom": 9.5, "centre_eV": -5.39, "lower_mark_eV": -6.6, "upper_mark_eV": -3.0}}, "states_at_the_fermi_level_per_eV_per_atom": 0.51, "mean_states_per_eV_per_atom_in_ranges_from_the_fermi_level": {"−1.5 to 0 eV": 0.6, "−0.3 to 0 eV": 0.55, "0 to 0.3 eV": 0.49, "0 to 1.5 eV": 0.73}, "shares_at_the_fermi_level_percent": {"Nb 4d": 62, "Pd 4d": 16, "Au 5d": 7, "the rest": 16}, "states_at_the_fermi_level_per_eV_per_atom_of_its_element": {"Nb 4d": 0.94, "Pd 4d": 0.24, "Au 5d": 0.11}}, "structure": {"cell": {"a": 5.706, "b": 4.048, "c": 8.484}, "sites": [["Nb", "4c", 0.1221, 0.25, 0.2459], ["Pd", "4c", 0.1248, 0.25, 0.9149], ["Au", "4c", 0.1282, 0.25, 0.5835]], "relaxed_in": "r²SCAN", "starting_structure": "a calculated one from the Alexandria database"}, "ground_state": {"method": "r²SCAN", "program": "our DFT code", "energy_above_hull_meV_per_atom": 0, "magnetic_order": "none"}, "notes_on_the_results": {"notes": ["Within 1.5 eV of the Fermi level the density of states, per eV and atom and averaged over about 0.1 eV, is highest (1.31) at +1.10 eV. Within 1.5 eV of the Fermi level it is lowest (0.30) at +0.70 eV."]}, "run_times": {"this_property": ["Our DFT code, r²SCAN single point with density of states (12 atoms, 270 k-points, 1,536-point k-mesh for the density of states): 27 s on 16 vCPUs (AMD EPYC)."]}}